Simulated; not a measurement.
{"film": "amorphous InGaZnO₄ of low density (5.24 g/cm³)", "defect": "one added H", "method": "Plane-wave PAW DFT in VASP 6.6.1, with the potentials In_d, Ga_d_GW, Zn, O and H, at 450 eV, in a periodic amorphous cell of about 72 metal atoms, made self-consistent at the one k-point (¼, ¼, ¼). Each run begins with a rough one in PBEsol, which in a charged cell gives a BRMIX warning, as it starts from neutral atoms. Every run is a single point at a structure that r²SCAN relaxed in our DFT code, in a cell that a learned potential had quenched. A defect's structure is a minimum from a search about one site. It needn't be the lowest there, nor its charge the stable one. The cell has one defect for about 100 O, and a uniform background cancels any charge. Its O are matched to the perfect film's by the least movement, which also names any vacant site, and a distance from the defect is from the nearest of that site and its H. r²SCAN and LAK are meta-GGAs, and HSE06 is a screened hybrid. A quadrupole coupling, as NMR sees it, is C_Q = eQV_zz/h, where V_zz is the largest principal value in size of the electric field gradient at the nucleus, with the atoms at rest and no spin. η is that tensor's asymmetry, from 0 to 1, and near 1 the sign of C_Q means little. Q is 2.85783 for ²H, −25.58 for ¹⁷O, 772 for ¹¹⁵In, 107 for ⁷¹Ga and 122 for ⁶⁷Zn, in mb (Pyykkö, Mol. Phys. 116, 1328, 2018), the last good to 8%. The cores are frozen, so their polarisation is left out. The atoms described are any H, any hydroxyl's O, the nearest metal to any H on metal and, where electrons are trapped, the nearby metal or pair of metals whose spheres gain most s electrons in r²SCAN. Beside an H, those must also match the metals that hold the electrons in our DFT code. If that leaves no O or no metal, the most changed one is added, which is that within 4 Å whose 1s level the defect moves most, up or down. In, Ga and Zn count as bonded to O within 2.65, 2.35 and 2.5 Å, and to H within 2.45, 2.2 and 2.25, and H to O within 1.3.", "film's_making": "The film is modelled by 8 cubic, periodic and stoichiometric cells of 168 atoms, with no surface and no hydrogen of their own. A learned potential cooled each from a melt, at 10 K/ps from 1,900 to 700 K, in a swollen box that it then released, which left it less dense, with wider voids. r²SCAN relaxed the cells to zero pressure, though a cube keeps a shear stress of about 1 GPa, and aged them: it put a vacancy (neutral, and +2) or a proton at each O, or a hydride beside each metal atom, relaxed, undid that and relaxed again, and kept any form that was over 0.04 eV lower with no O–O or metal–metal bond. A wider search can still find lower ones. A sputtered or ALD film isn't made so, and its structure may differ.", "known_errors": "Against PySCF's r²SCAN with all electrons in 11 small molecules, the gradients at In, Ga and Zn were on average 10 to 12% too small with the usual potentials, and 2 to 4% with semicore ones, which free the next s and p shells. With either they were about 4% too small at O, and 3% too large at H. In four cells of amorphous InGaZnO₄, semicore potentials raised In's by 10%, Ga's by 9% and Zn's by 4%. No value here is corrected for that. In five defects' cells with the usual potentials, a cutoff of 600 eV or four k-points moved an element's in r²SCAN by under 1% on average. No larger cell was tried, and no second code has repeated a film.", "lab_check": "Against seven measured couplings of Zn, Ga and O in crystalline oxides and hydroxides, r²SCAN's median miss was 20%, which misses our bar of 15%, LAK's 20% and HSE06's 18%. r²SCAN's were 20 to 26% too small at three Ga, 43% at the one Zn, and up to 17% too large at three O. With semicore potentials, which we tried afterwards, its median miss was 18%. We found none at In or H, or in a film.", "series": "Quadrupole couplings: added H atoms in amorphous InGaZnO₄ of low density (5.24 g/cm³)", "cell": {"name": "cell 4, site 124", "atoms_with_no_defect": "In24 Ga24 Zn24 O96", "side_Å": 13.5, "film's_density_g/cm³": 5.24}, "charge": "−1", "hydrogen_is": "a hydroxyl", "atoms_within_4_Å_of_the_defect_or_described_below,_by_their_numbers_in_this_cell,_xyz_in_Å": "H 168: 0.00 0.00 0.00; O 131: -0.09 0.82 -0.50; Zn 60: 0.41 0.98 -2.48; In 10: 0.87 2.60 0.28; Ga 24: -2.01 -1.98 -0.36; In 13: -2.53 0.35 -1.49; O 162: 1.14 1.64 2.21; Zn 51: 1.51 -0.33 2.68; Zn 52: 1.13 -3.04 0.26; O 124: 1.08 -2.24 2.11; O 137: 2.37 -2.07 -0.91; O 158: -2.34 -1.91 1.47; O 163: -0.66 -3.24 -0.61; O 104: 1.41 2.51 -1.85; O 114: -1.32 0.76 -3.38; O 77: -0.22 -0.29 3.72; O 97: 3.36 0.05 1.84; In 0: -0.97 -2.27 3.01; In 2: 3.89 -0.87 0.04; O 136: -2.46 2.51 -1.91", "about_this_form": ["Its H is bonded as at charge +1, and metals nearby trap the two further electrons. Except in Ga-rich films with no In, such forms nearly always lie over their site's form at +1 in HSE06, even with the Fermi level at the conduction edge.", "The film doesn't go back once this defect is undone, so its changes include a lasting rearrangement."], "nuclei": [{"nucleus": "²H of atom 168", "is": "a hydroxyl's H", "neighbours_(and_how_many_O_each_metal_has)": "nearest O at 0.962 and 2.98 Å; its O has Zn at 2.05 Å (4 O), In at 2.16 Å (5 O)", "C_Q_MHz": {"r²SCAN": 0.317, "LAK": 0.318, "HSE06": 0.319}, "η": {"r²SCAN": 0.04, "LAK": 0.04, "HSE06": 0.04}}, {"nucleus": "¹⁷O of atom 131", "is": "a hydroxyl's O", "neighbours_(and_how_many_O_each_metal_has)": "Zn at 2.05 Å (4 O), In at 2.16 Å (5 O); H at 0.962 Å", "from_the_defect_Å": 0.96, "in_the_perfect_film": "Ga at 1.85 Å (4 O), Zn at 2.07 Å (4 O), In at 2.08 Å (5 O)", "moved_from_there_Å": 1.66, "in_the_perfect_film_in_r²SCAN": {"C_Q_MHz": 5.48, "η": 0.36}, "C_Q_MHz": {"r²SCAN": -7.27, "LAK": -7.45, "HSE06": -7.34}, "η": {"r²SCAN": 0.57, "LAK": 0.5, "HSE06": 0.59}}, {"nucleus": "⁷¹Ga of atom 24", "is": "a metal with a share of the trapped electrons", "neighbours": "O at 1.86, 1.87 and 1.91 Å; nearest metal In at 2.64 Å", "from_the_defect_Å": 2.85, "in_the_perfect_film": "O at 1.82, 1.84, 1.85 and 1.89 Å; nearest metal Zn at 3.12 Å", "moved_from_there_Å": 0.3, "s_electrons_gained_in_r²SCAN": 0.09, "in_the_perfect_film_in_r²SCAN": {"C_Q_MHz": 14.0, "η": 0.61}, "C_Q_MHz": {"r²SCAN": 15.8, "LAK": 16.5, "HSE06": 16.6}, "η": {"r²SCAN": 0.89, "LAK": 0.97, "HSE06": 0.9}}, {"nucleus": "¹¹⁵In of atom 13", "is": "a metal with a share of the trapped electrons", "neighbours": "O at 2.16, 2.18, 2.20 and 2.29 Å; nearest metal Ga at 2.64 Å", "from_the_defect_Å": 2.96, "in_the_perfect_film": "O at 2.06, 2.07, 2.08, 2.13 and 2.20 Å; nearest metal Zn at 2.87 Å", "moved_from_there_Å": 0.45, "s_electrons_gained_in_r²SCAN": 0.09, "in_the_perfect_film_in_r²SCAN": {"C_Q_MHz": 148, "η": 0.91}, "C_Q_MHz": {"r²SCAN": -274, "LAK": -286, "HSE06": -298}, "η": {"r²SCAN": 0.24, "LAK": 0.23, "HSE06": 0.23}}], "other_atoms_within_4_Å": {"columns": "the atom (and its neighbours), its distance from the defect in Å, C_Q in MHz in the perfect film in r²SCAN, the same here in r²SCAN, LAK and HSE06, and η here in r²SCAN", "rows": ["Zn 60 (4 O) 2.70 20.3 26.9 27.4 27.6 0.75", "In 10 (5 O, was 4 O) 2.75 289 -139 -137 -149 0.27", "O 162 (In2Zn2) 2.98 3.50 3.01 2.67 3.22 0.20", "Zn 51 (5 O) 3.09 22.3 22.2 22.7 22.4 0.27", "Zn 52 (4 O) 3.25 14.0 -11.2 -11.3 -11.5 0.96", "O 124 (In2Zn2) 3.26 1.57 1.35 1.28 1.43 0.64", "O 137 (InZn3) 3.28 2.26 2.10 1.93 2.17 0.70", "O 158 (InGaZn) 3.36 5.85 5.55 5.07 5.81 0.33", "O 163 (GaZn3) 3.37 -2.92 -2.61 -2.43 -2.71 0.89", "O 104 (In2Zn2) 3.43 2.62 1.77 1.61 1.90 0.57", "O 114 (In2Zn2) 3.71 3.06 2.23 2.05 2.35 0.04", "O 77 (In3Zn) 3.74 3.12 2.99 2.63 3.23 0.21", "O 97 (In2Zn2) 3.83 -2.12 -2.29 -2.12 -2.40 0.26", "In 0 (6 O) 3.89 -118 98 97 104 0.98", "In 2 (5 O) 3.99 167 -185 -184 -196 0.99", "O 136 (InGaZn2) 3.99 1.73 1.41 1.23 1.55 0.84"]}, "run_times": ["r²SCAN ground state, with core levels and field gradients, in VASP, 2 runs (168 to 169 atoms): 451 to 655 s each on 16 vCPUs (AMD EPYC).", "LAK ground state, with core levels and field gradients, in VASP (169 atoms): 1,046 s on 16 vCPUs (AMD EPYC).", "HSE06 ground state, with core levels and field gradients, in VASP (169 atoms): 3,358 s on 16 vCPUs (Intel Xeon)."]}